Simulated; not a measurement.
{"step": "CH4* → CH3* + H*", "face": "Mo(111)", "about": "Part of a network of reactions for the thermal atomic layer deposition of Mo on itself. The slab was cut from the crystal at rev-vdW-DF2's lattice (a = 3.149 Å), and is 9.7 Å thick, with its lowest 50% of atoms held. In rev-vdW-DF2 its surface energy is 8% above that of the lowest face that was tried, (110). In rev-vdW-DF2's tests of this slab with Cl, CO and an adatom, a finer k-mesh than the energies' moved an energy of adsorption by up to 0.03 eV (1.5%), a wider cell (where the site was the same) by 0.010 eV (0.6%), and more held layers by 0.06 eV (3.7%), where the percentages are of those energies' mean size.", "method": "Plane-wave PAW DFT in our DFT code. rev-vdW-DF2 made the structures and vibrations, from starts that learned potentials proposed, and r²SCAN+rVV10, optB88-vdW and RPBE are single points on those structures. optB88-vdW is close kin to rev-vdW-DF2, so their agreement shows little, and RPBE has no dispersion, so it binds large fragments too weakly. A star marks what is adsorbed. Each fragment is alone in its cell on a clean face, where a film that grows is crowded and rough. Energies are electronic, with no zero-point energy unless they say so. The slab is Mo84, with its lowest 42 atoms held, in a cell of 1.20 nm² by 27.5 Å, with a dipole correction. Its k-mesh is 2×2 shifted for structures and 3×3 shifted for energies, which are extrapolated from a Gaussian smearing of 0.2 eV. Each energy had a search for lower electronic states. rev-vdW-DF2's also tested for a magnet, and the other methods have spin only where it found one. Wavenumbers are with the slab held still, so by the reduced mass the stretch of a bond to one of its atoms is too low, by up to about half where that atom is much the lighter. Reactants and products are each at their lowest found, and apart, from runs that aren't among those timed here. Free molecules and solids were relaxed in rev-vdW-DF2 too, in cells and meshes of their own, and each method has one cutoff for them and the slab. Atoms count as bonded within 1.22 times the sum of their covalent radii plus 0.1 Å, and hollows of different stacking aren't told apart.", "search": "The learned potential PET-MAD began 18 scans and 40 guesses with the bonds half made, and refined the lowest, which it also tried at 24 other places. Another learned potential climbed from 32 copies of the lowest tops. DFT tried 3 of the lowest paths, and a lower one may exist. Moves between sites and conformers are taken to be faster than the step. One calculator jumped between all these structures, which is the likely cause of any warning on its trajectory's energy.", "known_errors": ["Against 15 barriers of small molecules on Ru, Rh, Ir and NiAl, derived from measurements (three are those of functionals that match molecular beams, one of them RPBE), the mean absolute error was 0.41 eV (46% of the mean size) in rev-vdW-DF2, 0.50 (55%) in r²SCAN+rVV10, 0.35 (39%) in optB88-vdW and 0.16 (18%) in RPBE. On average rev-vdW-DF2 put the 7 from the gas 0.56 eV (77%) too low, the 5 splittings on the surface 0.29 eV (31%) too low and the 3 recombinations 0.28 eV (22%) too high. In rev-vdW-DF2, 29 differences between them of over 0.2 eV (0.87 on average) were 58% off, and 86% had the right sign. So rev-vdW-DF2 missed our pass mark (0.2 eV and 25%, with differences under 50% off and 85% right in sign). RPBE met it. Trends between faces are barely tested. No measured case had a halogen, a precursor or a large ligand, or was on Mo or a silicide.", "A random 162 steps were searched again on PET-MAD alone, about three times as hard and from another seed. In rev-vdW-DF2 its top was over 0.1 eV lower (about 14% of a typical barrier) in 24, and that much higher in 11. Only 10 of the lower ones were converged saddles that lead to the products, and those were at most 0.5 eV lower.", "As a test of the program alone, VASP made r²SCAN+rVV10 single points on the same structures for 1099 steps of smaller fragments without spin. Its barriers differed from our DFT code's by a mean 0.004 eV (0.6% of their mean size), and by at most 0.03."], "outcome": "The top is a saddle that was converged on DFT's forces, with a negative curvature along its mode. DFT relaxations from its two sides gave the structures before and after it. Those could stop at 0.05 eV/Å, so either may be a shelf and no true minimum.", "top_above_the_reactants_eV": {"rev-vdW-DF2": 0.65, "r²SCAN+rVV10": 0.68, "optB88-vdW": 0.7, "RPBE": 0.77, "range": "0.12 eV, 17% of their mean size (0.05 eV without RPBE)"}, "top_above_the_free_molecule_eV": {"rev-vdW-DF2": 0.46, "r²SCAN+rVV10": 0.41, "optB88-vdW": 0.5, "RPBE": 0.89, "range": "0.48 eV, 85% of their mean size (0.09 eV without RPBE)", "signs": "agree"}, "reaction_energy_eV": {"rev-vdW-DF2": -0.36, "r²SCAN+rVV10": -0.49, "optB88-vdW": -0.31, "RPBE": -0.09, "range": "0.40 eV, 128% of their mean size (0.18 eV without RPBE)", "signs": "agree"}, "rates": {"about": "By transition-state theory, at kT/h over the highest in free energy of the top and the two sides, with no tunnelling, diffusion or count of equivalent paths. Where two fragments meet, a constant is per site, and is to be multiplied by both coverages. The adsorbate's atoms vibrate harmonically on a rigid slab, with imaginary modes and those under 50 cm⁻¹ raised to that, which understates the entropy of what is loosely bound.", "°C": [200, 300, 400], "forward": {"rev-vdW-DF2_zero_point_change_to_the_top_eV": -0.16, "rev-vdW-DF2_prefactor_over_the_top_at_300_°C_per_s": "2.2e+11", "log10_rate_constant_per_s": {"rev-vdW-DF2": [6.2, 7.1, 7.8], "r²SCAN+rVV10": [5.9, 6.8, 7.5], "optB88-vdW": [5.6, 6.6, 7.4], "RPBE": [4.9, 6.0, 6.8], "range": [1.3, 1.1, 1.0], "range_without_RPBE": [0.6, 0.5, 0.4]}}, "backward": {"rev-vdW-DF2_zero_point_change_to_the_top_eV": -0.01, "rev-vdW-DF2_prefactor_over_the_top_at_300_°C_per_s": "4.9e+13", "log10_rate_constant_per_s": {"rev-vdW-DF2": [3.0, 5.0, 6.3], "r²SCAN+rVV10": [1.3, 3.5, 5.1], "optB88-vdW": [3.0, 4.9, 6.3], "RPBE": [4.6, 6.2, 7.4], "range": [3.3, 2.7, 2.3], "range_without_RPBE": [1.7, 1.5, 1.2]}}, "from_the_gas": {"about": "Of an ideal gas that is trapped at every collision, and then either leaves or takes this step, on 15 sites a nm².", "collisions_per_site_and_s_at_10_Pa": [20000.0, 18000.0, 17000.0], "log10_chance_per_collision": {"rev-vdW-DF2": [-5.1, -4.4, -3.8], "r²SCAN+rVV10": [-4.5, -3.9, -3.4], "optB88-vdW": [-5.5, -4.7, -4.1], "RPBE": [-9.7, -8.1, -7.0], "range": [5.2, 4.2, 3.6], "range_without_RPBE": [1.0, 0.8, 0.7]}}}, "in_rev-vdW-DF2": {"apart": {"CH4*": "no bond to the slab", "CH3*": "C to 3 Mo", "H*": "H to 2 Mo"}, "along_the_path": {"before": {"eV_against_the_top_on_the_structures_mesh": -0.62, "parting_C1–H4_Å": 1.11, "bonded": "no bond to the slab"}, "top": {"eV_against_the_top_on_the_structures_mesh": 0.0, "parting_C1–H4_Å": 1.59, "bonded": "C to 1 Mo; H to 2 Mo"}, "after": {"eV_against_the_top_on_the_structures_mesh": -1.04, "parting_C1–H4_Å": 3.7, "bonded": "C to 3 Mo; H to 2 Mo"}}, "at_the_top": {"bonds_to_the_slab_Å": {"C1–Mo(s)": [2.23], "H4–Mo(s)": [1.84, 2.07]}, "own_bonds_Å": {"C1–H2": 1.11, "C1–H3": 1.11, "C1–H5": 1.09}, "bader_charge_e": -0.38, "bader_charges_e": {"C1": -0.3, "H2": 0.02, "H3": 0.02, "H4": -0.15, "H5": 0.03}, "work_function_eV": {"clean": 4.27, "with_it": 4.08}, "d_band_centre_of_the_bonded_atoms_when_clean_eV": -0.15, "largest_move_of_a_slab_atom_Å": 0.16, "wavenumbers_cm-1": "850i 28 97 187 301 353 654 799 1112 1333 1388 1510 2874 2962 3049", "structure_Å": "C1 0.00 0.00 2.32; H2 1.06 -0.23 2.52; H3 -0.22 1.07 2.51; H4 -0.70 -0.75 1.11; H5 -0.63 -0.62 2.96; Mo(s) 0.39 0.38 0.16; Mo(s) -1.28 -1.56 -0.70"}}, "notes": ["In RPBE the reactant lies above the free molecule at this structure, so that method's rates here mean little.", "No barrier was sought between the gas and its adsorbed state."], "run_times": ["a search for a fragment's poses with the learned potential PET-MAD (89 atoms): 110 s on 16 vCPUs (AMD EPYC).", "a search for a step's saddles with the learned potential PET-MAD (89 atoms): 908 s on 16 vCPUs (AMD EPYC).", "rev-vdW-DF2 search for a saddle and its ends in our DFT code, with the learned potential PET-MAD choosing the steps (89 atoms): 2,379 s on 16 vCPUs (AMD EPYC).", "rev-vdW-DF2 relaxation of a slab in our DFT code (84 atoms): 71 s on 16 vCPUs (Intel Xeon).", "rev-vdW-DF2 single point on a slab in our DFT code, with a search for lower electronic states, 3 runs (84 to 89 atoms): 73 to 883 s each on 16 vCPUs (AMD EPYC, Intel Xeon).", "r²SCAN+rVV10 single point on a slab in our DFT code, with a search for lower electronic states, 2 runs (84 to 89 atoms): 220 to 351 s each on 16 vCPUs (AMD EPYC, Intel Xeon).", "optB88-vdW single point on a slab in our DFT code, with a search for lower electronic states, 2 runs (84 to 89 atoms): 70 to 144 s each on 16 vCPUs (AMD EPYC).", "RPBE single point on a slab in our DFT code, with a search for lower electronic states, 2 runs (84 to 89 atoms): 80 to 108 s each on 16 vCPUs (AMD EPYC, Intel Xeon).", "searches for saddles and their ends with a learned potential, and not DFT (89 atoms): 22 s on one shared H100.", "rev-vdW-DF2 force constants of an adsorbate by finite differences in our DFT code (89 atoms): 747 s on 16 vCPUs (AMD EPYC)."]}